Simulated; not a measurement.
{"material": "A free film of antipolar orthorhombic (Pbca) Hf0.5Zr0.5O2 with (010) faces, 5 layers of cations thick, at its crystal's own lattice, bare", "series": ["A free film of Hf0.5Zr0.5O2 with faces that come from the fluorite cube's {100}, 5 layers of cations thick, at its crystal's own lattice, bare. What changes is the phase and its face.", "A free film of antipolar orthorhombic (Pbca) Hf0.5Zr0.5O2 with (010) faces, at its crystal's own lattice, bare. What changes is the thickness.", "A free film of a compound in the phase antipolar orthorhombic (Pbca) with (010) faces, 5 layers of cations thick, at its crystal's own lattice, bare. What changes is the compound."], "method": "Plane-wave PAW DFT in VASP 6.6.1, with static nuclei and a 600 eV cutoff, on a neutral periodic film of Zr10Hf10O40 with 14 Å of vacuum and a dipole correction. It was cut from the crystal's r²SCAN+rVV10 structure (indexed on a cell of 10.023, 5.238 and 5.063 Å at 90.0°, 90.0° and 90.0°), with a face of 5.063 × 10.023 Å at 90.0°. Hf and Zr fill alternate planes, which cross the film. Energies are on a 2×1 k-mesh that is shifted off Γ. Levels are on a 2×2 one with Γ, which can miss a band's edge, and so are HSE06's energies, as differences from r²SCAN+rVV10's. One-shot HSE06 is HSE06's energy and levels on r²SCAN+rVV10's orbitals, without self-consistency. There is no vibrational energy, substrate or electrode. The learned potential PET-MAD, with an electrostatic term of ours, relaxed 2325 arrangements of a face on 5 cuts of the crystal, with the inside held, and then 79 whole films. It also relaxed 15 starts made from the forms that like films take at another thickness or strain, in a smaller cell or in a like compound, or from its own with Hf and Zr exchanged. With steps from PET-MAD, r²SCAN+rVV10 relaxed 4 structures, and this is the lowest that keeps the phase. The others ended +0.19, +0.19 and -1.05 eV from it. No larger cell was searched, and no other phase unless this film or a like one fell into it. Every atom was free, with no symmetry. The other functionals' values are single points on that structure and on its crystal's. By our own marks, a film keeps its phase if at most a twentieth of its middle layers' bonds break, as few are new, and as vectors they lie within 0.35 Å of the crystal's on average. A bond that moves by over 1.2 Å counts as broken.", "known_errors": ["r²SCAN+rVV10's bare surface energies, as means over Wulff shapes, against 17 measured on oxides, nearly all by calorimetry on powders: 28% off on average (our mark is 25%), and 7 are too large in size; the changes between them are 79% off (mark 50%), and 37 of 49 go the right way. This missed our marks. The measurements disagree too: monoclinic ZrO2 has 3.45 J/m² by its heat of solution (Radha et al., 2009), and 1.93 by that of adsorbing water (Drazin and Castro, 2015).", "r²SCAN+rVV10's shifts of the outer atoms, against 18 from diffraction on TiO2, Al2O3, MgO and ZnO: 64% off on average (our mark is 40%), and 12 are too large in size; 16 of 18 have the right sign. This missed our marks.", "The crystals' ionisation energies in HSE06, one-shot or self-consistent, against 9 from photoemission on oxides and GaN: 7% off on average (our mark is 10%), and 3 are too large in size; the changes between them are 71% off (mark 50%), and 24 of 27 go the right way. This missed our marks.", "A search with twice the effort, from another seed, found a lower form, by over 0.02 J/m², in 0 of 40 bare films that keep their phase. The largest gain was 0.00 J/m², or 0% of their mean surface energy.", "The records give the forms so found, but a film with no such start may have missed as much.", "In PBEsol, Quantum ESPRESSO's energies for each area differ from VASP's by 1.1% on average, in 82 of our bare films.", "On average over the 306 of our bare Hf0.5Zr0.5O2 films that had both, one-shot HSE06 differs from self-consistent HSE06 by 0.2% in the energy for each area, +0.05 eV (+0.6%) in the ionisation energy and +0.13 eV (+2.4%) in the gap."], "doubts": ["Some of these results are doubtful; see the notes after them."], "thickness_at_the_crystal's_density_nm": 1.31, "r²SCAN+rVV10_phase": "Of the 56 bonds that its middle has as cut, it has broken 0, and it has made 0 new. As vectors they lie 0.08 Å from the crystal's. The coordination there is 6.8. So it keeps its phase. It is only metastable, as another film that was found lies 1.05 eV a cell (53 meV per cation) lower in r²SCAN+rVV10, at the same lattice. Of the 56 bonds that that one's middle has as cut, it has broken 12, and it has made 4 new. As vectors they lie 0.51 Å from the crystal's. The coordination there is 6.3. So it has left its phase, as it was cut. Of the compound's crystals that we calculated, each turned and strained to fit, the nearest to its middle is polar orthorhombic (Pca2₁), with the atoms a root-mean-square 0.11 Å off, and the next is tetragonal (P4₂/nmc), at 0.30 Å.", "energies": {"about": "The film's energy over that of its crystal, for the area of its two faces, so it's their mean.", "surface_energy_J_per_m2": {"r²SCAN+rVV10": 2.084, "r²SCAN": 1.82, "PBEsol": 1.694, "LDA": 1.929, "one-shot HSE06": 1.655, "spread_as_percent_of_the_main_value": 21}, "the_compound's_usual_phase": "monoclinic (P2₁/c)", "the_film's_energy_over_that_phase's_crystal_meV_per_cation": {"r²SCAN+rVV10": 681.8, "r²SCAN": 617.4, "PBEsol": 577.4, "LDA": 637.9, "one-shot HSE06": 579.0}, "its_own_crystal's_part_of_that_meV_per_cation": {"r²SCAN+rVV10": 21.6, "r²SCAN": 40.9, "PBEsol": 40.9, "LDA": 26.8, "one-shot HSE06": 54.8}}, "r²SCAN+rVV10_stress": {"about": "The film's stress beyond its crystal's, as the mean of its two faces. It's positive where a face would shrink, and x is along the cell's first axis.", "surface_stress_N_per_m": {"xx": -1.04, "yy": -3.03, "xy": 0.0}}, "levels_eV": {"the_top's_vacuum_over_the_bottom's": {"r²SCAN+rVV10": -0.88, "r²SCAN": -0.88, "PBEsol": -0.8, "LDA": -0.8}, "about_the_edges": "Against the vacuum beside each face. The film's own edges are its last filled and first empty levels, wherever in the film they lie. The crystal's edges are those of the bulk, placed by the mean potential at the middle layers' cations, so they leave out surface states and confinement.", "the_film's_own_edges": {"r²SCAN+rVV10": {"top": {"ionisation_energy": 7.43, "electron_affinity": 3.89}, "bottom": {"ionisation_energy": 8.31, "electron_affinity": 4.78}, "gap": 3.53}, "one-shot HSE06": {"top": {"ionisation_energy": 8.19, "electron_affinity": 3.45}, "bottom": {"ionisation_energy": 9.08, "electron_affinity": 4.33}, "gap": 4.75}}, "the_crystal's_edges": {"r²SCAN+rVV10": {"top": {"ionisation_energy": 8.21, "electron_affinity": 3.73}, "bottom": {"ionisation_energy": 9.09, "electron_affinity": 4.61}, "gap": 4.48}, "one-shot HSE06": {"top": {"ionisation_energy": 8.97, "electron_affinity": 3.26}, "bottom": {"ionisation_energy": 9.85, "electron_affinity": 4.14}, "gap": 5.7}}}, "r²SCAN+rVV10_structure": {"about": "Coordinations are Hoppe's effective ones, with their weighted bond lengths. An anion's charge is Bader's, with its hydrogens'. A face's anions are those down to 1.2 Å under its outer layer of cations.", "space_group_within_0.05_A": "Pc", "its_cut_leaves_two_like_faces": true, "the_crystal": {"coordination": 6.9, "bond_A": 2.141, "bader_charge_e": 2.67, "anions": ["8 O on 3 cations at 2.11 Å, -1.33 e", "8 O on 4 cations at 2.18 Å, -1.34 e"]}, "layers_of_cations_from_the_top": {"coordination": [5.1, 6.8, 6.8, 6.7, 5.1], "bond_A": [2.062, 2.131, 2.14, 2.132, 2.051], "bader_charge_e": [2.58, 2.66, 2.67, 2.66, 2.58]}, "spacings_between_them_A": [2.549, 2.646, 2.628, 2.521], "their_changes_from_the_crystal's_percent": [-2.7, 1.0, 0.3, -3.7], "each_face's_anions_and_any_foreign_ones_inside": {"top": ["4 O on 2 cations at 1.98 Å, -1.23 e", "2 O on 3 cations at 2.14 Å, -1.34 e"], "bottom": ["4 O on 2 cations at 1.96 Å, -1.21 e", "2 O on 3 cations at 2.09 Å, -1.33 e", "2 O on 4 cations at 2.26 Å, -1.38 e"]}, "cell_A": [[5.063, 0.0, 0.0], [0.0, 10.023, 0.0], [0.0, 0.0, 26.6]], "fractional_positions": {"O": "0.4667 0.0056 0.7367; 0.0351 0.5055 0.7367; 0.5642 0.7200 0.7266; 0.9371 0.2200 0.7266; 0.0757 0.7917 0.6747; 0.4255 0.2916 0.6747; 0.5219 0.5205 0.6497; 0.9793 0.0205 0.6497; 0.4789 0.0225 0.6423; 0.0223 0.5225 0.6423; 0.5774 0.7821 0.6258; 0.9234 0.2822 0.6257; 0.1163 0.7152 0.5720; 0.3846 0.2151 0.5720; 0.5120 0.4805 0.5530; 0.9886 0.9805 0.5529; 0.4840 0.9755 0.5450; 0.0166 0.4755 0.5450; 0.6246 0.7116 0.5249; 0.8762 0.2116 0.5249; 0.3738 0.2872 0.4726; 0.1268 0.7872 0.4726; 0.0052 0.0235 0.4510; 0.4954 0.5235 0.4510; 0.9995 0.5278 0.4507; 0.5010 0.0278 0.4507; 0.6207 0.7906 0.4267; 0.8797 0.2907 0.4267; 0.4272 0.2365 0.3669; 0.0731 0.7366 0.3669; 0.0223 0.9849 0.3606; 0.4782 0.4849 0.3606; 0.9833 0.4824 0.3452; 0.5171 0.9824 0.3452; 0.5689 0.7170 0.3295; 0.9313 0.2170 0.3295; 0.0242 0.7146 0.2659; 0.4760 0.2146 0.2659; 0.0184 0.9905 0.2633; 0.4817 0.4905 0.2633", "Hf": "0.2452 0.1248 0.6969; 0.2561 0.6249 0.6968; 0.2729 0.3878 0.6060; 0.2281 0.8878 0.6060; 0.2562 0.6167 0.5064; 0.2444 0.1166 0.5064; 0.2358 0.3859 0.4092; 0.2647 0.8859 0.4092; 0.2607 0.6041 0.3054; 0.2396 0.1040 0.3053", "Zr": "0.6865 0.8824 0.6928; 0.8148 0.3824 0.6928; 0.7571 0.6184 0.5920; 0.7439 0.1184 0.5920; 0.7516 0.3866 0.4926; 0.7490 0.8866 0.4926; 0.7471 0.6157 0.3922; 0.7532 0.1158 0.3922; 0.8548 0.8529 0.3065; 0.6454 0.3529 0.3065"}}, "notes_on_the_results": {"doubts": ["Any faces with which it leaves its phase are passed over, so its faces needn't be those that it has at other thicknesses.", "No barrier towards the lower film was calculated, so this one may only rest on a shoulder on the way there."]}, "run_times": ["a crystal's r²SCAN+rVV10 relaxation in VASP, with steps from PET-MAD, 5 runs (12 to 24 atoms): 246 to 776 s each on 16 vCPUs (AMD EPYC, Intel Xeon).", "a search of the faces with the learned potential PET-MAD, 6 runs (60 atoms): 289 to 932 s each on 16 vCPUs (AMD EPYC, Intel Xeon).", "a film's r²SCAN+rVV10 relaxation in VASP, with steps from PET-MAD, 4 runs (60 atoms): 712 to 1,387 s each on 16 vCPUs (AMD EPYC, Intel Xeon).", "relaxations with the learned potential PET-MAD, 3 runs (60 atoms): 43 to 114 s each on 8 vCPUs (AMD EPYC, Intel Xeon).", "a film's single points in VASP, in r²SCAN+rVV10, r²SCAN, PBEsol and the LDA, with Bader's charges by critic2 (60 atoms): 1,304 s on 16 vCPUs (AMD EPYC).", "a film's one-shot HSE06 single point in VASP, after one in r²SCAN+rVV10 (60 atoms): 1,417 s on 16 vCPUs (AMD EPYC).", "a crystal's single points in VASP, in r²SCAN+rVV10, r²SCAN, PBEsol and the LDA, with Bader's charges by critic2 (24 atoms): 326 s on 8 vCPUs (Intel Xeon).", "a crystal's one-shot HSE06 single point in VASP, after one in r²SCAN+rVV10, 2 runs (24 atoms): 231 to 281 s each on 16 vCPUs (Intel Xeon).", "a crystal's single points in VASP, in r²SCAN+rVV10, r²SCAN, PBEsol and the LDA, with Bader's charges by critic2, 2 runs (12 to 24 atoms): 322 to 505 s each on 16 vCPUs (AMD EPYC).", "a crystal's one-shot HSE06 single point in VASP, after one in r²SCAN+rVV10 (12 atoms): 210 s on 8 vCPUs (AMD EPYC)."]}